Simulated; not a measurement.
{"formula": "Ti5NbFe6", "space_group": "Immm", "property": "relaxed structure and formation energy", "method": {"name": "r²SCAN", "program": "dft", "known_error": "On magnetic metals in our tests, it missed measured formation enthalpies by 0.08 eV per atom and volumes by 2% on average. Its competing phases and elements may have used any of our builds. Put on one zero, their energies agreed within 0.13 meV per atom in nine of ten, but about one magnetic run in fifty ended in another state."}, "notes": ["A learned potential took the relaxation's first steps, and DFT finished it. No distortion of lower symmetry was looked for, except any that an order of spins or orbitals brings, so the crystal may be unstable against one.", "The hull is built from a list of measured and predicted phases of these elements, in the same method. Most of those were relaxed by a learned potential and then loosely by DFT, which in a few left the potential's cell as it was.", "In our tests the cohesive energies of 22 transition metals missed by 0.4 eV per atom on average, and a compound carries its elements' errors in proportion.", "The states at the Fermi level are averaged over about 0.1 eV.", "A label such as Ti1 counts that element's sites, in the structure's order.", "The formation energy is relative to ω-Ti (lower in r²SCAN than its usual form), bcc Nb and ferromagnetic bcc Fe.", "Our list of phases has no other structure of this formula, so none was compared.", "r²SCAN puts the magnetic metals Cr, Fe and Co too low in energy beside many of their compounds, so one that has been made can seem unstable, most of all where that element is among its competing phases. In our tests, the formation energies of CoSb, Co₂P, Zr₂Co, HfCo₂, FeGe, FeSi and Cr₃Si lay about 0.1 to 0.2 eV per atom above measured ones, but those of Pt's alloys with Cr or Fe (CrPt₃, FePt, FePt₃ and Fe₃Pt) lay about as far below.", "r²SCAN can give a metal moments that are too large, or that the real one lacks, and can choose the wrong order."], "structure": {"cell": {"a": 4.268, "b": 6.025, "c": 12.807}, "sites": [["Ti", "2a", 0, 0, 0], ["Ti", "4i", 0, 0, 0.3313], ["Ti", "4j", 0.5, 0, 0.1665], ["Nb", "2d", 0.5, 0, 0.5], ["Fe", "4h", 0, 0.2501, 0.5], ["Fe", "8l", 0, 0.25, 0.1667]], "relaxed_in": "r²SCAN", "before_relaxation": {"source": "a calculated one from the Alexandria database", "space_group": "Immm", "cell": {"a": 4.208, "b": 5.941, "c": 12.608}, "sites": [["Ti", "2a", 0, 0, 0], ["Ti", "4i", 0, 0, 0.3309], ["Ti", "4j", 0.5, 0, 0.1667], ["Nb", "2d", 0.5, 0, 0.5], ["Fe", "4h", 0, 0.2526, 0.5], ["Fe", "8l", 0, 0.2487, 0.1676]]}}, "values": {"formation_energy_eV_per_atom": -0.168, "energy_above_hull_meV_per_atom": 39, "cohesive_energy_eV_per_atom": 4.99, "band_gap_eV": 0.0, "states_at_fermi_level_per_eV_per_atom": 0.57, "unenhanced_sommerfeld_coefficient_mJ_per_K2_per_mol_of_atoms": 1.34, "density_g_per_cm3": 6.73, "volume_Å3_per_atom": 13.72, "magnetic_order": "ferrimagnetic", "kind_of_order_is_decided_in_this_method": true, "net_moment_μB_per_formula_unit": 3.55, "dimensions_of_bonding": 3, "is_polar": false, "nearest_neighbours_Å": {"Ti–Fe": 2.59, "Nb–Fe": 2.61}, "neighbours": {"Ti1": "8 Fe at 2.61 Å, 2 Nb at 3.01 Å and 4 Ti at 3.02 Å", "Ti2": "8 Fe (2 at 2.59, 4 at 2.61 and 2 at 2.63 Å), 4 Ti (2 at 3.00 and 2 at 3.01 Å) and 2 Nb at 3.04 Å", "Ti3": "8 Fe at 2.61 Å and 6 Ti (2 at 3.00, 2 at 3.01 and 2 at 3.02 Å)", "Nb": "8 Fe at 2.61 Å and 6 Ti (2 at 3.01 and 4 at 3.04 Å)", "Fe1": "6 Ti (4 at 2.61 and 2 at 2.63 Å), 2 Nb at 2.61 Å and 6 Fe (2 at 3.01 and 4 at 3.02 Å)", "Fe2": "7 Ti (1 at 2.59 and 6 at 2.61 Å), 1 Nb at 2.61 Å and 6 Fe (2 at 3.01 and 4 at 3.02 Å)"}, "lowest_mixture_of_other_formulas": [{"formula": "TiFe", "space_group": "Pm-3m", "share_of_atoms": 0.667, "formation_energy_eV_per_atom": -0.228, "structure_is_from": "the Materials Project"}, {"formula": "TiFe2", "space_group": "Fd-3m", "share_of_atoms": 0.25, "formation_energy_eV_per_atom": -0.218, "structure_is_by_analogy": true}, {"formula": "Nb", "share_of_atoms": 0.083}], "energy_above_that_mixture_meV_per_atom": 39}, "notes_on_the_results": {"notes": ["The TiFe₂ in the mixture lies 7 meV per atom below a measured form, which is in space group P6_3/mmc (COD 1539904).", "The relaxed crystal is itself among the listed phases, one from Alexandria."]}, "run_times": {"relaxation_and_ground_state": ["The learned potential PET-OMat, first guess at the structure, which DFT may not use (12 atoms): 10 s on 4 vCPUs (Intel Xeon).", "r²SCAN single point, 2 runs (12 atoms, spin-polarised): 50 s (64 k-points) and 59 s (200 k-points, light settings) on 4 vCPUs (AMD EPYC).", "r²SCAN relaxation, 8 runs (spin-polarised): from 21 s (12 atoms, 192 k-points, 8 steps) to 1.7 min (24 atoms, 270 k-points, 7 steps) on 16 vCPUs (AMD EPYC), summing to 6.3 min.", "r²SCAN single point, 50 runs (12 atoms, light settings): from 13 s (192 k-points) to 2.1 min (192 k-points, spin-polarised) on 4 vCPUs, summing to 37 min.", "r²SCAN single point, 27 runs (spin-polarised): from 10 s (24 atoms, 96 k-points, light settings) to 55 s (24 atoms, 270 k-points) on 16 vCPUs (AMD EPYC), summing to 8.2 min.", "r²SCAN relaxation, with its SCF unconverged (24 atoms, 150 k-points, spin-polarised): 6.0 min on 16 vCPUs (AMD EPYC).", "r²SCAN relaxation (24 atoms, 150 k-points, spin-polarised, 4 steps): 47 min on 16 vCPUs (AMD EPYC).", "r²SCAN single point with band energies (12 atoms, 540 k-points, bands at 210 k-points, spin-polarised): 37 s on 16 vCPUs (AMD EPYC).", "Together these used 21 vCPU-hours."]}}